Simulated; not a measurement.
{"formula": "CaSb2S4", "space_group": "C2", "property": "band gap under pressure", "method": {"name": "r²SCAN+rVV10, from cells of slightly less and more volume with the shape and atoms relaxed, at 0 K", "program": "dft", "known_error": "In our tests of r²SCAN on nine mostly stiff crystals without moments, the gap's dE/d ln V was on average 1.0 eV from the measured one and its dE/dP 7 meV per GPa, though a soft crystal's error per GPa can be many times that."}, "notes": ["The slopes leave out spin–orbit coupling, which can change them.", "The remaining notes are on the crystal's structure and ground state.", "The gap in r²SCAN+rVV10 is typically 20 to 30% too narrow, by our tests."], "values": {"gap_slope_with_pressure_meV_per_GPa": -73.2, "gap_slope_with_log_volume_eV": 2.09, "least_direct_gap_slope_with_log_volume_eV": 2.1, "hydrostatic_bulk_modulus_GPa": 28.6}, "structure": {"cell": {"a": 12.26, "b": 9.383, "c": 8.591, "beta": 134.21}, "sites": [["Ca", "2a", 0, 0, 0], ["Ca", "2b", 0, 0.1527, 0.5], ["Sb", "4c", 0.0034, 0.4958, 0.7312], ["Sb", "4c", 0.2135, 0.8089, 0.6983], ["S", "4c", 0.0356, 0.8762, 0.7305], ["S", "4c", 0.0602, 0.2479, 0.8652], ["S", "4c", 0.1932, 0.4167, 0.6494], ["S", "4c", 0.193, 0.5497, 0.2411]], "relaxed_in": "r²SCAN+rVV10", "starting_structure": "a calculated one from the Alexandria database"}, "ground_state": {"method": "r²SCAN+rVV10", "program": "dft", "energy_above_hull_meV_per_atom": 69, "band_gap_eV": 1.69, "band_gap_with_spin_orbit_eV": 1.66, "magnetic_order": "none"}, "notes_on_the_results": {"notes": ["With 2% less and more volume (steps of 0.02 in ln V), and the shape and atoms relaxed, the pressure changes by +0.59 and −0.56 GPa, which is a bulk modulus of 28.6 GPa. Each 1% of volume changes a by 0.36%, b by 0.47% and c by 0.29%, and the angles too.", "The r²SCAN+rVV10 gap changes by −41 meV when squeezed and by +43 meV when stretched, so dE/d ln V is 2.09 eV and dE/dP is −73.2 meV per GPa.", "The gap stays direct, so the least direct gap has nearly the same slope.", "The remaining notes are on the crystal's structure and ground state.", "The crystal's relaxation began in space group P1 with 14 atoms in the primitive cell, and ended within 0.03 Å of the higher symmetry of space group C2."]}, "run_times": {"this_property": ["r²SCAN+rVV10 relaxation in a fixed cell, 11 runs (14 atoms, 5×5×5 k-mesh): from 18 s (1 step) to 68 s (6 steps) on 16 vCPUs (AMD EPYC), summing to 8.1 min.", "r²SCAN+rVV10 single point with band energies, 3 runs (14 atoms, 3×3×3 k-mesh, bands at 38 k-points): 10 to 13 s each on 16 vCPUs (AMD EPYC), summing to 34 s.", "Together these used 2.3 vCPU-hours."]}}